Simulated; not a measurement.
{"what": "The passage of one Pd atom through monolayer h-BN with a four-atom hole (one N and its three neighbours) whose 6 rim atoms are replaced by O.", "series": ["Metals through monolayer h-BN with a four-atom hole (one N and its three neighbours) whose 6 rim atoms are replaced by O (the metal changes)", "Pd through openings in monolayer h-BN (the opening changes)"], "method": "Plane-wave PAW DFT in our DFT code, with a smooth cutoff about 540 eV, Gaussian smearing of 0.01 eV, a dipole correction and a search for lower electronic states at each minimum and top. Structures, and every value that names no other method, are from r²SCAN+rVV10 on Γ alone, at its own lattice constant. The values of HSE06+rVV10, rev-vdW-DF2, RPBE are single points at those structures, and not their own minima or saddles. HSE06's rVV10 has our DFT code's own fitted damping. RPBE has no dispersion. The periodic cell is neutral, with one guest, and the sheet free-standing, with no substrate, metal film or field. Energies are static, with no zero-point or thermal terms, and with collinear spin and no spin–orbit coupling.", "search": "The learned potential PET-MAD-S 1.6 proposed the structures: it dropped the atom on up to ten spots of each face (or of one, where they're alike) and put it at 16 random places in the sheet, all within 3.1 Å of the defect's middle. The minima and tops given here were then relaxed in r²SCAN+rVV10, with every atom free and the cell fixed, the tops by a climbing elastic band. The atom was also dropped into the widest channel in r²SCAN+rVV10 itself. The path is the lowest over all those hops, which may be joined through copies by symmetry. Hops that looked far lower than the highest weren't climbed. No path was tried on which the atom stays behind in place of one of the sheet's, so a lower route may exist.", "lab_check": "The barriers are unchecked, as we found no measured one for a metal's passage through a known opening. Against related measurements, mostly on supported sheets or bulk crystals, r²SCAN+rVV10 missed two of our marks. Taking a top under the free atom's energy plus 0.3 eV as passable, it gave 4 of 5 reported outcomes (3 of them inferred with DFT's help), but not the only one that was blocked, Au at bilayer silica. For K on graphene it gave a binding 46% (0.46 eV) stronger, and a height just over 7% lower, than those on graphite, against marks of 25% and 7%. It met our marks on 6 bond lengths in graphene's holes (1.2% off on average; 4 are EXAFS fits of N-doped carbon powders) and on adatoms' sites and magnetism (5 of 6 right, but not Co's site).", "known_errors": "The search can miss a lower path or minimum. A second one, with other random starts and twice the effort, moved 5 of 58 random cases' barriers by over 0.1 eV: one down by 0.4 eV (53%), and four up by 8 to 14%. Another learned potential led DFT to a barrier over 0.1 eV lower in 2 of 27 (by 4 to 5%), and to such a deeper minimum in 1 of 28 (by 7% of its binding). Cells about twice as large moved 10 barriers by 0.05 eV on average (1.5% of their mean, but 45% of the smallest), and their binding energies by up to 7%, though the cases that depend most on the k-mesh weren't among them. In 4 cases VASP, on the same structures, differed by up to 0.02 eV in the barrier (at most 8%) and up to 0.13 eV in the binding energy (29% of that one).", "definitions": "A minimum counts if the guest has pulled none of the sheet's atoms from its place and lies within 3.9 Å of the defect's axis, or else only where no other was found. A landing is the lowest such one that an atom dropped from that side relaxed into, which can lie within the sheet, or at which the proposed paths stopped at over 0.5 Å from the middle on that side, if the way from there has the same top. A barrier is the path's top over that landing, so it leaves out the energy to get away again afterwards. The binding energy is the free atom's and the empty sheet's, less that of the deepest minimum that counts, which needn't lie on the path. A height is over the sheet's middle plane, as that lies about the atom. The solid metal is fcc Pd.", "empty_sheet": {"cell": "B33O6N29", "unstrained_lattice_constant_A": 2.499, "faces_are_alike": true, "widest_straight_channel_radius_to_the_nuclei_A": 2.56, "buckling_A": 0.01, "cell_moment_muB": {"r²SCAN+rVV10": 0.0, "HSE06+rVV10": 0.0, "rev-vdW-DF2": 0.0, "RPBE": 0.0}, "highest_filled_and_lowest_empty_level_from_the_upper_vacuum_eV": {"r²SCAN+rVV10": [-6.24, -0.85], "HSE06+rVV10": [-6.8, -1.04]}, "about": "This is the lowest form that was found from starts near the plain cut. One whose atoms have hopped to other sites could be lower.", "largest_move_as_the_opening_relaxed_A": 0.1}, "free_atom_moment_muB": {"r²SCAN+rVV10": 0.0, "HSE06+rVV10": 0.0, "rev-vdW-DF2": 0.0, "RPBE": 0.0}, "energies": {"barrier_from_above_eV": {"r²SCAN+rVV10": 0.05, "HSE06+rVV10": 0.09, "rev-vdW-DF2": 0.1, "RPBE": 0.23}, "binding_energy_eV": {"r²SCAN+rVV10": 0.81, "HSE06+rVV10": 0.41, "rev-vdW-DF2": 0.5, "RPBE": -0.28}, "top_over_the_free_atom_eV": {"r²SCAN+rVV10": -0.76, "HSE06+rVV10": -0.32, "rev-vdW-DF2": -0.4, "RPBE": 0.51}, "deepest_minimum_over_the_solid_metal_eV": {"r²SCAN+rVV10": 3.63}, "top_over_the_solid_metal_eV": {"r²SCAN+rVV10": 3.68}, "deepest_minimum_over_an_adatom_on_the_perfect_sheet_eV": {"r²SCAN+rVV10": 0.48, "HSE06+rVV10": 0.58, "rev-vdW-DF2": 0.61, "RPBE": 0.75}, "top_over_an_adatom_on_the_perfect_sheet_eV": {"r²SCAN+rVV10": 0.53, "HSE06+rVV10": 0.67, "rev-vdW-DF2": 0.71, "RPBE": 0.99}}, "agreement": {"barrier_from_above": "The 4 functionals span 0.18 eV, and agree on the sign.", "binding_energy": "The 4 functionals span 1.09 eV (135% of r²SCAN+rVV10's value), and differ in sign.", "top_over_the_free_atom": "The 4 functionals span 1.27 eV (167% of r²SCAN+rVV10's value), and differ in sign."}, "landing_from_above": {"height_A": 0.75, "nearest_neighbours_A": {"O": [2.68, 2.68, 2.68, 2.68, 2.68, 2.68], "B": [3.02, 3.02, 3.03]}, "guest_hirshfeld_moment_muB": 0.0, "guest_bader_charge_e": 0.06, "largest_move_of_a_sheet_atom_A": 0.1, "cell_moment_muB": {"r²SCAN+rVV10": 0.0, "HSE06+rVV10": 0.0, "rev-vdW-DF2": 0.0, "RPBE": 0.0}, "highest_filled_and_lowest_empty_level_from_the_upper_vacuum_eV": {"r²SCAN+rVV10": [-2.53, -1.22], "HSE06+rVV10": [-3.3, -1.26]}}, "top_of_the_path": {"height_A": 0.0, "nearest_neighbours_A": {"O": [2.57, 2.57, 2.57, 2.57, 2.57, 2.57], "B": [2.94, 2.94, 2.94]}, "guest_hirshfeld_moment_muB": 0.0, "guest_bader_charge_e": 0.05, "largest_move_of_a_sheet_atom_A": 0.02, "cell_moment_muB": {"r²SCAN+rVV10": 0.0, "HSE06+rVV10": 0.0, "rev-vdW-DF2": 0.0, "RPBE": 0.0}, "highest_filled_and_lowest_empty_level_from_the_upper_vacuum_eV": {"r²SCAN+rVV10": [-2.04, -0.99], "HSE06+rVV10": [-2.89, -1.14]}, "energy_of_bending_the_sheet_alone_eV": 0.01}, "lower_minimum_away_from_the_opening": {"under_the_deepest_that_counts_eV": 0.54, "height_A": 2.07, "from_the_axis_A": 4.24, "nearest_neighbours_A": {"N": [2.11]}}, "path": {"about": "From above to below, in r²SCAN+rVV10. Energies count from the landing from above, and the images' include the smearing's entropy.", "steps": [{"minimum_eV": 0.0, "height_A": 0.75, "nearest_neighbours_A": {"O": [2.68, 2.68, 2.68, 2.68, 2.68, 2.68], "B": [3.02, 3.02, 3.03]}}, {"hop": "climbed", "top_eV": 0.05, "images_height_A": [0.75, 0.43, 0.0, -0.41, -0.75], "images_eV": [0.0, 0.02, 0.05, 0.02, 0.0], "images_cell_moment_muB": [0, 0, 0, 0, 0]}, {"minimum_eV": 0.0, "height_A": -0.75, "nearest_neighbours_A": {"O": [2.68, 2.68, 2.68, 2.68, 2.68, 2.68], "B": [3.02, 3.02, 3.03]}}], "crosses_this_far_from_the_axis_A": 0.0}, "structures": {"about": "Cartesian positions in Å, from r²SCAN+rVV10, of the guest and of 24 of the sheet's atoms about its way.", "cell": [[14.996, 0.0, 0.0], [-7.498, 12.987, 0.0], [0.0, 0.0, 14.0]], "empty": ["B -2.44 2.88 0.00", "O -1.20 2.26 0.00", "B 1.28 -3.55 0.00", "N 2.50 -4.32 0.00", "O 1.35 -2.17 0.00", "O 2.56 -0.09 0.00", "B 0.00 2.93 0.00", "O 1.20 2.26 0.00", "N 0.00 4.36 0.00", "B 2.53 -1.46 0.00", "N 3.78 -2.18 0.00", "B 3.71 0.67 0.00", "N 4.99 -0.01 0.00", "B 2.44 2.88 0.00", "N 3.68 2.13 0.00", "N 2.49 4.33 0.00", "N -3.78 -2.18 0.00", "B -3.71 0.67 0.00", "O -2.56 -0.09 0.00", "N -3.68 2.13 0.00", "B -1.28 -3.55 0.00", "N 0.00 -4.25 0.00", "B -2.53 -1.46 0.00", "O -1.35 -2.17 0.00"], "landing_from_above": ["Pd 0.00 0.01 0.70", "B -2.44 2.88 -0.06", "O -1.20 2.26 -0.10", "B 1.28 -3.56 -0.04", "N 2.50 -4.32 0.01", "O 1.36 -2.17 -0.08", "O 2.56 -0.09 -0.08", "B 0.00 2.93 -0.06", "O 1.20 2.26 -0.10", "N 0.00 4.36 0.01", "B 2.54 -1.47 -0.04", "N 3.78 -2.18 0.02", "B 3.72 0.67 -0.04", "N 5.00 -0.01 0.01", "B 2.44 2.88 -0.05", "N 3.69 2.13 -0.05", "N 2.49 4.33 0.00", "N -3.78 -2.18 0.02", "B -3.72 0.67 -0.05", "O -2.56 -0.09 -0.09", "N -3.69 2.13 -0.06", "B -1.28 -3.56 -0.04", "N 0.00 -4.26 -0.05", "B -2.54 -1.47 -0.05", "O -1.36 -2.17 -0.09"], "top_of_the_path": ["Pd 0.00 0.00 0.00", "B -2.44 2.89 0.00", "O -1.20 2.27 0.00", "B 1.28 -3.56 0.00", "N 2.51 -4.33 0.00", "O 1.37 -2.18 0.00", "O 2.57 -0.09 0.00", "B 0.00 2.94 0.00", "O 1.20 2.27 0.00", "N 0.00 4.37 0.00", "B 2.55 -1.47 0.00", "N 3.78 -2.18 0.00", "B 3.72 0.67 0.00", "N 5.00 -0.01 0.00", "B 2.44 2.89 0.00", "N 3.69 2.13 0.00", "N 2.49 4.33 0.00", "N -3.78 -2.18 0.00", "B -3.72 0.67 0.00", "O -2.57 -0.09 0.00", "N -3.69 2.13 0.00", "B -1.28 -3.56 0.00", "N 0.00 -4.26 0.00", "B -2.55 -1.47 0.00", "O -1.37 -2.18 0.00"]}, "run_times": ["relaxation with r²SCAN+rVV10 in our DFT code (2 atoms): 4 s on 8 vCPUs (AMD EPYC).", "starting structures, relaxed by the learned potential PET-MAD-S 1.6 (68 atoms): 58 s on 4 vCPUs (AMD EPYC).", "r²SCAN+rVV10 relaxations in our DFT code, with searches for lower electronic states, 10 runs (68 to 69 atoms): 30 to 129 s each on 16 vCPUs (AMD EPYC).", "a search for resting places and paths, by the learned potential PET-MAD-S 1.6 (69 atoms): 102 s on 8 vCPUs (AMD EPYC).", "r²SCAN+rVV10 climbing elastic band in our DFT code, with a search for lower electronic states at its top (69 atoms): 130 s on 16 vCPUs (AMD EPYC).", "single points in our DFT code, with searches for lower electronic states, by r²SCAN+rVV10, rev-vdW-DF2, RPBE, 4 runs (1 to 69 atoms): 61 to 104 s each on 16 vCPUs (AMD EPYC).", "HSE06+rVV10 single point in our DFT code, started from r²SCAN+rVV10's, with searches for lower electronic states, 3 runs (68 to 69 atoms): 20 to 25 s each on one H100.", "single points in our DFT code, with searches for lower electronic states, by r²SCAN+rVV10 (68 atoms): 17 s on 16 vCPUs (AMD EPYC).", "HSE06+rVV10 single point in our DFT code, started from r²SCAN+rVV10's, with searches for lower electronic states (1 atoms): 20 s on one H200.", "r²SCAN+rVV10 relaxation of the solid metal in our DFT code (1 atoms): 8 s on 8 vCPUs (AMD EPYC)."]}